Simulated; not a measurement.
{"formula": "ZrTaCo2", "space_group": "Amm2", "property": "orbital make-up of the electronic states", "method": {"name": "r²SCAN, with Löwdin's projections of the states", "program": "our DFT code", "known_error": "In our tests on 61 crystals, our DFT code and VASP agreed within 0.05 eV on a centre and 1 point on a share nine times in ten, but another choice of orbitals often changes a share by 10 to 60% of itself, and typically moves a centre by 0.1 eV, or by 0.3 for an early metal's d and 0.7 for a metal's p."}, "notes": ["Our DFT code projects the states on free atoms' orbitals, made orthogonal by Löwdin's method, and our own script averages over energy, so counts and shares are approximate.", "A shell's centre is the mean energy of the middle 80% of its filled states, over all its element's atoms, and its marks are the means around their 10% and 90% points. Its count includes its share of the bonds, so a formally empty shell has one too.", "Energies are from the Fermi level, and states are counted down to −12 eV, or −17 for Zr 4d and Ta 5d. A shell may have gaps between its marks, so its centre is a mean and needn't be a level. Weight in a distant band can pull a mark far out, and the centre too.", "Densities of states are of both spins, and are converged to about 5%, except beside narrow peaks and in dips. Those at the Fermi level are averaged over about 0.1 eV, so beside a steep edge they take in its tail.", "The rest of the states lies in shells that aren't named, such as most elements' outer s, or in no orbital, as between the atoms. Most metals' empty p shells aren't projected on, so their neighbours' counts and shares take in part of that weight.", "These states are calculated without spin–orbit coupling, which would split Ta 5d.", "The remaining notes are on the crystal's structure and ground state.", "r²SCAN puts the magnetic metals Cr, Fe and Co too low in energy beside many of their compounds, so one that has been made can seem unstable, most of all where that element is among its competing phases.", "r²SCAN can give a metal moments that are too large, or that the real one lacks, and can choose the wrong order."], "values": {"filled_shells": {"Zr 4d": {"electrons_per_atom": 3.2, "centre_eV": -2.35, "lower_mark_eV": -4.3, "upper_mark_eV": -0.5}, "Ta 5d": {"electrons_per_atom": 4.0, "centre_eV": -2.42, "lower_mark_eV": -4.2, "upper_mark_eV": -0.5}, "Co 3d": {"electrons_per_atom": 7.9, "centre_eV": -2.03, "lower_mark_eV": -3.5, "upper_mark_eV": -0.8}}, "states_at_the_fermi_level_per_eV_per_atom": 0.73, "mean_states_per_eV_per_atom_in_ranges_from_the_fermi_level": {"−1.5 to 0 eV": 1.35, "−0.3 to 0 eV": 0.77, "0 to 0.3 eV": 0.51, "0 to 1.5 eV": 0.77}, "shares_at_the_fermi_level_percent": {"Co 3d": 32, "Ta 5d": 27, "Zr 4d": 24, "the rest": 17}, "states_at_the_fermi_level_per_eV_per_atom_of_its_element": {"Zr 4d": 0.7, "Ta 5d": 0.77, "Co 3d": 0.47}}, "structure": {"cell": {"a": 4.054, "b": 3.069, "c": 9.709}, "sites": [["Zr", "2a", 0, 0, 0], ["Ta", "2b", 0.5, 0, 0.2797], ["Co", "2a", 0, 0, 0.733], ["Co", "2b", 0.5, 0, 0.557]], "relaxed_in": "r²SCAN", "starting_structure": "a calculated one from the Alexandria database"}, "ground_state": {"method": "r²SCAN", "program": "our DFT code", "energy_above_hull_meV_per_atom": 101, "magnetic_order": "ferrimagnetic"}, "notes_on_the_results": {"notes": ["Within 1.5 eV of the Fermi level the density of states, per eV and atom and averaged over about 0.1 eV, is highest (2.22) at −1.05 eV. Within 1.5 eV of the Fermi level it is lowest (0.27) at +0.40 eV.", "The remaining notes are on the crystal's structure and ground state.", "Another structure of this formula, one from Alexandria in space group P2_1/m, lies 16 meV per atom below the crystal."]}, "run_times": {"this_property": ["Our DFT code, r²SCAN single point with density of states (4 atoms, 1,296 k-points, 7,744-point k-mesh for the density of states, spin-polarised): 88 s on 16 vCPUs (AMD EPYC)."]}}